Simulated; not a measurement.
{"formula": "NdCu9Al2", "space_group": "I4_1/amd", "property": "Bader charges", "method": {"name": "r²SCAN, with Bader's analysis of the density", "program": "our DFT code", "known_error": "In our tests on ten compounds of lanthanides with 4f in the core, our DFT code's charge on the lanthanide was 0.03 to 0.08 e higher than VASP's, and no other element's differed by more."}, "notes": ["Sites are numbered by element in the order of the structure's list, and are given only where an element's atoms differ by 0.05 e or more.", "A Bader charge is not an oxidation state: in a salt it's usually smaller, and in an alloy it also counts how the atoms share the space.", "Our own script averages the atoms' charges, and gives any maximum of the density on a bond between two like atoms of a non-metal or metalloid to those atoms.", "Electrons between the atoms, as in an electride, count as an atom's unless the density has a maximum there.", "The remaining notes are on the crystal's structure and ground state.", "Nd is calculated as trivalent, with its 4f electrons held in the core, so their moment and levels are left out. Its PAW file is pslibrary's, regenerated with an added f projector that was set by agreement with VASP."], "structure": {"origin_choice": 2, "cell": {"a": 10.058, "c": 6.582}, "sites": [["Nd", "4a", 0, 0.75, 0.125], ["Cu", "4b", 0, 0.25, 0.375], ["Cu", "32i", 0.1234, 0.0414, 0.1834], ["Al", "8d", 0, 0, 0.5]], "relaxed_in": "r²SCAN", "starting_structure": "a calculated one from the Materials Project"}, "values": {"mean_charges_e": {"Nd": 1.62, "Cu": -0.53, "Al": 1.57}, "charges_of_unlike_sites_e": {"Cu1": -0.41, "Cu2": -0.54}, "mean_basin_volumes_Å3": {"Nd": 19.0, "Cu": 14.7, "Al": 7.5}}, "ground_state": {"method": "r²SCAN", "program": "our DFT code", "energy_above_hull_meV_per_atom": 17, "magnetic_order_without_4f_moments": "none"}, "run_times": {"this_property": ["Our DFT code, r²SCAN single point with Bader charges (24 atoms, 256 k-points): 58 s on 16 vCPUs (Intel Xeon)."]}}